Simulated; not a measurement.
{"subject": "Diffusion of one Mo adatom on Mo(110) with Pt in a quarter of its top layer", "series": ["Adatoms on Mo(110) with Pt in a quarter of its top layer, in which the adatom changes", "Mo adatoms on Mo(110), with a solute in a quarter of its top layer, in which the solute changes"], "substrate": "The cell has Mo₆₀Pt₄ and one adatom, in 10.89 × 10.89 Å at 109°, and is 22.2 Å high. It was cut from the bcc crystal (a = 3.143 Å in r²SCAN+rVV10), with close-packed rows along x, and its lowest 32 atoms are held. The added element's arrangement is a chosen model, p(2×2), and wasn't compared with others, such as mixed, clustered or misfitted ones. The clean slab was relaxed in each semilocal method, also from one random shake, which found nothing lower by over 0.02 eV. No other reconstruction was tried, whatever the real face does.", "method": {"r²SCAN+rVV10": "Plane-wave PAW in the DFT code, with a cutoff of 570 eV (the middle of a smooth one), 3 × 3 k-points centred on Γ, Gaussian smearing of 0.15 eV extrapolated to zero, and a dipole correction. Sites and saddles were run without spin, unless a test of each found a lower magnetic state. Each site and saddle is converged to 0.03 eV/Å on DFT's own forces, and each saddle's DFT curvature along its path is negative or nearly zero, unless a doubt says otherwise. Forces had an SCF tolerance of 1e-6 eV an atom, which is looser than the default. Each energy had the default, and the program's search for lower electronic states.", "PBEsol": "Converged in the same way at its own lattice constant (-0.4%), with a cutoff of 420 eV. Its points began at r²SCAN+rVV10's, and it had no search of its own for other sites or paths.", "RPBE": "Converged in the same way at its own lattice constant (+1.0%), with a cutoff of 420 eV. Its points began at r²SCAN+rVV10's, and it had no search of its own for other sites or paths.", "search": "The learned potential PET-MAD-S v1.6.0 and then PET-OMAD-S v1.0.0, corrected to this case's 34 r²SCAN+rVV10 points, proposed the structures. From 14 unlike places it found 2 sites and traced 5 paths between sites, and 6 exchanges with one surface atom, of which DFT followed the lowest if it came within about 0.6 eV of the hops. Every energy here is DFT's, but which sites a saddle joins, and the stability of each point in other directions, rest on that corrected potential.", "left_out": "The energies have no zero-point or thermal part, and no spin–orbit coupling. The cell is neutral, and the surface has no defects but those named."}, "known_errors": ["No measurement on a strained, capped, alloyed or partly covered metal was compared. Against 87 measured barriers on flat faces, mostly of metals, r²SCAN+rVV10's median error is 26% (0.08 eV), more often too high than too low, which misses our mark of 20%. Between cases that share an adatom or a substrate and differ by over 0.1 eV, it has the right order in 169 of 186 pairs, with a mean error of 47% of the mean difference. The measurements have errors too, and those of different laboratories sometimes differ severalfold. On the 67 that all three have, the median errors are 25% in r²SCAN+rVV10, 26% in PBEsol and 19% in RPBE.", "Against 26 measured adsorption energies of metal atoms, nearly all on metals, r²SCAN+rVV10's median error is 26% (0.53 eV; always guessing the measured median gives 15%), and it binds too strongly in 21. That misses our mark of 10%.", "A harder search from other starts, begun on another potential, was made for 24 random cases of this sort. It changed none of 31 barriers by over 0.03 eV, and 2 more had a value in only one of the searches. Rearranged structures are only met by chance, and it met one over 0.1 eV below the usual search's lowest in 1 of those cases. In one its lowest site was 1.6 eV (20%) higher.", "In 15 random cases on flat metals, two more layers with a finer k-mesh and more vacuum changed barriers by a mean of 0.01 eV (2% of their mean size) and at most 0.03 eV, and adsorption energies by a mean of 0.04 eV (1% or less of their mean size) and at most 0.14 eV. In 1 case the larger cell gave no barrier. In one more the two cells' lowest sites were unlike structures, 2.8 eV apart.", "In 11 random cases on flat metals, a wider cell changed barriers by a mean of 0.01 eV (3% of their mean size) and at most 0.07 eV, and adsorption energies by a mean of 0.04 eV (1% of their mean size) and at most 0.11 eV. In one more the two cells' lowest sites were unlike structures, 1.1 eV apart."], "meanings": "An adsorption energy is from the clean slab and the free atom, and is negative where the atom binds. A barrier for hopping is the highest saddle on the lowest route that was found from the adatom's lowest site to a copy of it, less that site's energy. A structure counts as rearranged, and not as a site, if an atom of the slab has left its place, or if the adatom lies over 2 Å below where it would touch the slab from above (by covalent radii). In an exchange the adatom takes a surface atom's place, and that atom becomes the adatom. Its barrier also counts from the lowest site.", "energies_eV": {"barrier for hopping, in the easiest direction": {"r²SCAN+rVV10": 0.975, "PBEsol": 1.045, "RPBE": 0.962}, "barrier for exchange with a surface atom": {"r²SCAN+rVV10": 1.144, "PBEsol": 1.109, "RPBE": 0.935}, "adsorption energy": {"r²SCAN+rVV10": -4.938, "PBEsol": -6.067, "RPBE": -4.755}, "energy after an exchange, from the adatom's lowest site": {"r²SCAN+rVV10": -1.125}}, "agreement_between_methods": ["The barrier for hopping spans 0.083 eV among these 3 methods, or 8% of their mean size.", "The adsorption energy spans 1.312 eV among these 3 methods, or 25% of their mean size.", "Of the easiest hop and exchange, the easiest hop is lower in r²SCAN+rVV10 and PBEsol, while exchange is lower in RPBE.", "They agree on the sign of each energy that more than one of them gives."], "rates_per_second": {"about": "At 25, 100, 250 and 400 °C, for crossing one copy of that saddle from the site that its barrier counts from, by transition-state theory with no tunnelling or recrossing. Every method takes r²SCAN+rVV10's prefactors, which treat the adatom alone, on a held slab, as a quantum harmonic oscillator. The prefactors haven't been checked against measurements, and an error of 0.1 eV in a barrier changes a rate 49-fold at 25 °C and 5.6-fold at 400 °C.", "hopping, in the easiest direction": {"prefactor": "2.5e12, 2.5e12, 2.5e12, 2.5e12 (from vibrations of 2.8, 4.7 and 6.6 THz at the site, and 4.7 and 7.3 THz across the saddle)", "r²SCAN+rVV10": "8.1e-5, 1.7e-1, 9.9e2, 1.2e5", "PBEsol": "5.3e-6, 1.9e-2, 2.1e2, 3.7e4", "RPBE": "1.3e-4, 2.5e-1, 1.3e3, 1.5e5", "fastest_over_slowest": "25, 13, 6.3, 4.2"}, "exchange with a surface atom": {"prefactor": "2.5e12, 2.5e12, 2.5e12, 2.5e12 (assumed to be that for hopping in the easiest direction, so these rates may be tenfold off or more)", "r²SCAN+rVV10": "1.1e-7, 8.7e-4, 2.3e1, 6.7e3", "PBEsol": "4.4e-7, 2.6e-3, 5.1e1, 1.2e4", "RPBE": "3.8e-4, 5.8e-1, 2.4e3, 2.5e5", "fastest_over_slowest": "3.4e3, 6.6e2, 1.0e2, 37"}}, "routes_in_r²SCAN+rVV10": {"barrier for hopping, in the easiest direction": "Routes of this height span the whole plane. On the corrected potential one of them has 2 moves, of 2.7 and 2.8 Å, and advances by (-1.8, 5.1) Å.", "barrier for exchange with a surface atom": "On the corrected potential the Pt atom that is pushed out ends 3.4 Å from where the adatom was."}, "sites_and_saddles_in_r²SCAN+rVV10": {"lowest site": {"place": "a long bridge (the lattice's own site)", "nearest_neighbours_A": "1 Mo at 2.39, 1 Pt at 2.51, 1 Mo at 2.54, 1 Mo at 2.55", "height_over_the_clean_slab's_outermost_atom_A": 1.61, "most_displaced_atom_of_the_slab": "Pt, by 0.38 Å", "adatom's_Bader_charge_e": 0.13, "adatom's_Hirshfeld_moment_muB": 0.0, "change_in_the_work_function_eV": -0.41, "atoms_around_the_adatom_A": "Mo 0.00 0.00 0.00; Mo -1.00 -1.41 -1.65; Pt 1.17 1.66 -1.47; Mo 1.71 -1.13 -1.51; Mo -1.63 1.23 -1.51; Mo 0.07 0.10 -3.73; Mo 0.09 -3.88 -1.57; Mo -3.69 -1.21 -1.58"}, "saddle of the hop": {"energy_over_the_lowest_site_eV": 0.975, "place": "a short bridge", "nearest_neighbours_A": "1 Mo at 2.20, 1 Pt at 2.46", "height_over_the_clean_slab's_outermost_atom_A": 1.78, "most_displaced_atom_of_the_slab": "Pt, by 0.40 Å", "adatom's_Bader_charge_e": 0.2, "adatom's_Hirshfeld_moment_muB": 0.0, "change_in_the_work_function_eV": -0.42, "adatom's_rough_share_of_the_motion_along_the_path": 0.87, "atoms_around_the_adatom_A": "Mo 0.00 0.00 0.00; Mo 1.41 -0.03 -1.69; Pt -1.70 -0.16 -1.77; Mo -0.30 -2.44 -1.69; Mo 0.49 2.51 -1.75; Mo -2.08 2.57 -1.72; Mo 2.35 -2.69 -1.81; Mo -0.37 1.22 -3.91; Mo 0.47 -1.34 -3.91"}, "saddle of the exchange": {"energy_over_the_lowest_site_eV": 1.144, "nearest_neighbours_A": "1 Mo at 2.38, 1 Mo at 2.48, 1 Mo at 2.49, 1 Pt at 2.51", "height_over_the_clean_slab's_outermost_atom_A": 1.31, "most_displaced_atom_of_the_slab": "Pt, by 1.55 Å, with its neighbours 1 Mo at 2.51, 2 Mo at 2.56, 1 Mo at 2.63 Å", "adatom's_Bader_charge_e": 0.08, "adatom's_Hirshfeld_moment_muB": 0.0, "change_in_the_work_function_eV": -0.05, "adatom's_rough_share_of_the_motion_along_the_path": 0.33, "atoms_around_the_adatom_A": "Mo 0.00 0.00 0.00; Mo -1.11 -1.57 -1.41; Mo 1.76 -1.19 -1.29; Mo -1.71 1.27 -1.29; Pt 1.44 2.06 -0.13; Mo -0.03 -0.03 -3.44; Mo 3.55 1.25 -1.34; Mo -0.02 3.77 -1.34"}, "end of the exchange": {"energy_over_the_lowest_site_eV": -1.125, "nearest_neighbours_A": "1 Pt at 2.53, 1 Mo at 2.59, 1 Mo at 2.60, 1 Mo at 2.68, 1 Mo at 2.69, 1 Mo at 2.70, 1 Mo at 2.79, 1 Mo at 3.08, 2 Mo at 3.10", "height_over_the_clean_slab's_outermost_atom_A": 0.07, "most_displaced_atom_of_the_slab": "Pt, by 2.49 Å, with its neighbours 2 Mo at 2.53, 1 Mo at 2.78, 1 Mo at 2.79 Å", "place": "in the place of the atom that it pushed out", "adatom's_Bader_charge_e": 0.14, "adatom's_Hirshfeld_moment_muB": 0.0, "change_in_the_work_function_eV": -0.05, "atoms_around_the_adatom_A": "Mo 0.00 0.00 0.00; Pt 1.05 1.48 1.76; Mo -2.59 0.04 -0.08; Mo 0.90 -2.43 -0.08; Mo -0.84 -1.19 -2.25; Mo -0.78 2.58 -0.02; Mo 2.69 0.12 -0.02; Mo 1.00 1.41 -2.19; Mo -1.77 -2.51 -0.13; Mo 1.86 -1.14 -2.20; Mo -1.69 1.37 -2.20; Mo 2.03 2.88 -0.10"}, "other site 1": {"energy_over_the_lowest_site_eV": 0.04, "place": "a long bridge (the lattice's own site)", "nearest_neighbours_A": "2 Mo at 2.31", "height_over_the_clean_slab's_outermost_atom_A": 1.8, "most_displaced_atom_of_the_slab": "Pt, by 0.13 Å", "adatom's_Bader_charge_e": 0.1, "adatom's_Hirshfeld_moment_muB": 0.0, "change_in_the_work_function_eV": -0.42, "atoms_around_the_adatom_A": "Mo 0.00 0.00 0.00; Mo 0.73 1.36 -1.72; Mo -1.04 -1.14 -1.72; Pt 1.73 -1.22 -1.69; Mo -1.99 1.41 -1.79; Mo -0.11 0.08 -3.92; Mo -0.14 -3.75 -1.85; Mo 3.49 1.38 -1.85"}}, "clean_surface": {"work_function_eV": {"r²SCAN+rVV10": 4.71, "PBEsol": 4.7, "RPBE": 4.45}, "top_layer's_d_band_centre_from_the_Fermi_level_eV": {"r²SCAN+rVV10": {"Mo": -0.28, "Pt": -3.03}}}, "free_atom": {"moment_muB": {"r²SCAN+rVV10": 6.0, "PBEsol": 6.0, "RPBE": 6.0}}, "run_times": ["r²SCAN+rVV10 relaxation of a bulk metal in the DFT code (1 atoms): 9 s on 8 vCPUs (AMD EPYC).", "r²SCAN+rVV10 relaxation of a clean slab (64 atoms): 597 s on 16 vCPUs (AMD EPYC).", "search for sites and paths on the learned potential PET-MAD-S v1.6.0 (65 atoms): 541 s on 8 vCPUs (AMD EPYC).", "r²SCAN+rVV10 single points that steer the search in the DFT code, 6 runs (65 atoms): 202 to 752 s each on 16 vCPUs (AMD EPYC, Intel Xeon).", "search for sites and paths on the learned potential PET-OMAD-S v1.0.0, corrected to the DFT points so far, 3 runs (65 atoms): 250 to 600 s each on 8 vCPUs (AMD EPYC).", "r²SCAN+rVV10 points that settle a minimum, and its search for lower states, in the DFT code, 3 runs (65 atoms): 936 to 1,298 s each on 16 vCPUs (AMD EPYC, Intel Xeon).", "r²SCAN+rVV10 points that settle a saddle, and its search for lower states, in the DFT code, 3 runs (65 atoms): 825 to 2,844 s each on 16 vCPUs (AMD EPYC, Intel Xeon).", "r²SCAN+rVV10 single point of a clean slab, with the search for lower states, in the DFT code (64 atoms): 1,180 s on 16 vCPUs (Intel Xeon).", "r²SCAN+rVV10 states of a free atom in the DFT code (1 atoms): 34 s on 8 vCPUs (AMD EPYC).", "r²SCAN+rVV10 single points for the adatom's vibrations in the DFT code, 2 runs (65 atoms): 313 to 497 s each on 16 vCPUs (AMD EPYC, Intel Xeon).", "PBEsol relaxation of a bulk metal in the DFT code (1 atoms): 7 s on 8 vCPUs (AMD EPYC).", "PBEsol relaxation of a clean slab, 2 runs (64 atoms): 24 to 488 s each on 16 vCPUs (AMD EPYC, Intel Xeon).", "PBEsol single point of a clean slab, with the search for lower states, in the DFT code (64 atoms): 375 s on 16 vCPUs (Intel Xeon).", "PBEsol states of a free atom in the DFT code (1 atoms): 10 s on 8 vCPUs (AMD EPYC).", "PBEsol points that settle a minimum, and its search for lower states, in the DFT code, 2 runs (65 atoms): 251 to 284 s each on 16 vCPUs (Intel Xeon).", "PBEsol points that settle a saddle, and its search for lower states, in the DFT code, 3 runs (65 atoms): 314 to 487 s each on 16 vCPUs (AMD EPYC, Intel Xeon).", "RPBE relaxation of a bulk metal in the DFT code (1 atoms): 7 s on 8 vCPUs (AMD EPYC).", "RPBE relaxation of a clean slab, 2 runs (64 atoms): 70 to 311 s each on 16 vCPUs (AMD EPYC, Intel Xeon).", "RPBE single point of a clean slab, with the search for lower states, in the DFT code (64 atoms): 528 s on 16 vCPUs (Intel Xeon).", "RPBE states of a free atom in the DFT code (1 atoms): 9 s on 8 vCPUs (AMD EPYC).", "RPBE points that settle a minimum, and its search for lower states, in the DFT code, 2 runs (65 atoms): 377 to 468 s each on 16 vCPUs (Intel Xeon).", "RPBE points that settle a saddle, and its search for lower states, in the DFT code, 3 runs (65 atoms): 303 to 618 s each on 16 vCPUs (AMD EPYC, Intel Xeon)."]}